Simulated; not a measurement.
{"formula": "LiCoO2", "space_group": "R-3m", "property": "the gap and the moments in HISS, a hybrid with two range separations", "method": {"name": "a middle-range hybrid, starting from the crystal as relaxed in r²SCAN+U (U = 2.3 eV on Co)", "program": "dft", "run_in": "HISS", "in_general": "HISS has exact exchange only at middle range (Lucero et al., 2012). Spin–orbit coupling and zero-point motion are left out. Allowing for those, in our tests it usually beat HSE06 in main-group semiconductors above 1.5 eV (tetrahedral ones mostly within 0.3), copper and silver halides, and wide-gap ionic crystals, though there it stays too narrow. Narrower gaps were too wide, and transition-metal oxides' by up to 3 eV. The DFT code gives the levels and the moments, and our own scripts find the band edges among them.", "caveats": ["If this gap lies between the filled and the empty d levels of Co, a hybrid may overstate it, since in pyrite HSE06 sets such levels over 1 eV farther apart than GW does (Zhang and Jiang, 2021, Front. Chem. 9, 747972).", "The authors of HISS fitted its three parameters partly to the band gaps of a small set of solids, and this crystal may have been among them."]}, "values": {"band_gap_by_HISS_in_eV": 5.36, "excess_of_the_least_direct_gap_over_the_band_gap_by_HISS_in_eV": 0.09}, "structure": {"cell": {"a": 2.807, "c": 14.002}, "sites": [["Li", "3a", 0, 0, 0], ["Co", "3b", 0, 0, 0.5], ["O", "6c", 0, 0, 0.2398]], "relaxed_in": "r²SCAN+U (U = 2.3 eV on Co)", "starting_structure": "a measured one from the Crystallography Open Database"}, "notes_on_the_results": {"notes": ["The DFT code calculated the crystal as relaxed in r²SCAN+U, with no atom moved, in HISS, which has exact exchange only at middle range, on PBE: at most 36%, where two electrons are 0.8 Å apart, and none where they meet or are far apart.", "Band gap (HISS): 5.36 eV, indirect, from a point near k = (0.16, 0.01, 1.37) to a point near k = (0.27, 0, 1.14). At their nearest, the two edges' k-points lie 0.27 Å⁻¹ apart. The least direct gap is 5.46 eV, at a point near k = (0.23, 0, 1.17). If this gap lies between the filled and the empty d levels of Co, a hybrid may overstate it, since in pyrite HSE06 sets such levels over 1 eV farther apart than GW does (Zhang and Jiang, 2021, Front. Chem. 9, 747972). r²SCAN+U's own gap is 2.86 eV, and its least direct gap is 2.95 eV. Here k is in the reciprocal axes of the conventional cell."]}, "run_times": {"this_calculation": ["HISS single point with band energies (4 atoms, 256 k-points, bands at 5 k-points): 11 s on 16 vCPUs (Intel Xeon)."]}}